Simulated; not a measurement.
{"material": "amorphous Ti₀.₆Zr₀.₄O₂ on 4H-SiC", "family": "amorphous insulators on GaN and silicon carbide", "design": {"channel": "4H-SiC", "host": "Ti", "guest": "Zr", "share": 0.4, "nitrogen": 0}, "what": "one periodic stack of amorphous Ti₀.₆Zr₀.₄O₂ and 4H-SiC(0001), with two interfaces", "formula": "Ti19Zr13C120H24O76Si120", "method": "Quenched from the melt with the learned potential PET-MAD, and partly relaxed in r²SCAN with the channel's inner planes held. The barriers use this stack's line-up, HSE06 edges for the channel, and dielectric-dependent PBE0 edges for the vibrating glass. The channel is two mirrored halves, whose backs are capped with hydrogen and face each other across a gap.", "check_against_measurements": {"summary": "Barriers for holes were compared with 18 photoemission values from three groups, mostly of simple oxides on GaN. A change of insulator within one group's values was 0.63 eV off, against 1.03 eV for predicting no change, but among the metal oxides alone it was hardly better than predicting no change. Barriers for electrons failed the same check (1.6 eV off, no better than no change), and oxynitrides, the interface's own dipole and the other properties are unchecked.", "properties": {"barrier for holes": {"bar": "missed, with an error in a change of 0.63 eV, where 0.5 was allowed and predicting no change gives 1.03", "least_change_taken_as_resolved": "0.65 eV"}}, "failed": {"barrier for electrons": "an error in a change of 1.63 eV, against a bar of 0.50 and 1.60 for predicting no change"}}, "known_limit": "Against 12 measured cases on GaN and SiC, ten of this method's conduction edges were within about 0.8 eV, as often high as low. MgO's was about 3 eV too low, and that of an oxide of Al and Ti 1.5 eV too high. So a change in the barrier for electrons between insulators was no better than predicting none.", "caveats": ["By our own rule, a cell is partly crystallised if its cations' strongest Bragg peak is over half a perfect crystal's. Glassy ones have 0.15 to 0.4 of it, and some lie between.", "The hybrid's gaps of these glasses can miss those of real films by about 2 eV either way. Silica's is 9.9 eV against a measured 8.9 (Afanas'ev and Stesmans, 2000), and MgO's barriers on GaN are 2.3 eV for holes and 0.1 for electrons, against a measured 1.2 and 2.8 (Supardan and colleagues, 2019)."], "quench_ps": 14.1, "partly_crystallised": false, "strongest_bragg_peak_of_the_cations": 0.243, "barriers_ev": {"electrons": -0.3, "holes": 2.137}, "r2scan_gap_at_one_k_point_ev": 1.842, "largest_force_left_ev_angstrom": 0.119, "structure_from_learned_potential": {"lattice_angstrom": [[9.228, 5.328, 0.0], [-9.228, 5.328, 0.0], [0.0, 0.0, 43.209]], "sites_fractional": [["Si", 0.9995, 0.5003, 0.6346], ["Si", 0.1661, 0.8318, 0.635], ["Si", 0.0018, 0.0045, 0.6342], ["Si", 0.1699, 0.3351, 0.6355], ["Si", 0.3359, 0.6674, 0.6362], ["Si", 0.3305, 0.166, 0.6336], ["Si", 0.5038, 0.5034, 0.6351], ["Si", 0.6698, 0.8349, 0.6347], ["Si", 0.4979, 0.0012, 0.6336], ["Si", 0.6617, 0.3316, 0.6338], ["Si", 0.8364, 0.6656, 0.6335], ["Si", 0.8287, 0.1638, 0.6352], ["C", 0.1686, 0.6663, 0.6204], ["C", 0.3304, 0.9987, 0.6195], ["C", 0.1668, 0.1694, 0.6192], ["C", 0.3357, 0.5024, 0.6209], ["C", 0.5011, 0.8336, 0.6207], ["C", 0.4972, 0.3348, 0.6194], ["C", 0.6695, 0.6677, 0.62], ["C", 0.8335, 0.0006, 0.6197], ["C", 0.665, 0.1666, 0.6195], ["C", 0.8326, 0.498, 0.6196], ["C", 0.0015, 0.8349, 0.6203], ["C", 0.9999, 0.3324, 0.6216], ["Si", 0.1674, 0.6667, 0.5764], ["Si", 0.3324, 0.9995, 0.576], ["Si", 0.1667, 0.1674, 0.5759], ["Si", 0.3337, 0.5004, 0.5766], ["Si", 0.5, 0.833, 0.5765], ["Si", 0.4993, 0.3338, 0.576], ["Si", 0.667, 0.6667, 0.5762], ["Si", 0.8332, 0.0001, 0.5762], ["Si", 0.6664, 0.1666, 0.576], ["Si", 0.8331, 0.4995, 0.576], ["Si", 0.0005, 0.8338, 0.5762], ["Si", 1.0, 0.333, 0.5768], ["C", 0.1667, 0.5, 0.5615], ["C", 0.3333, 0.8333, 0.5615], ["C", 0.1667, 1.0, 0.5615], ["C", 0.3333, 0.3333, 0.5615], ["C", 0.5, 0.6667, 0.5615], ["C", 0.5, 0.1667, 0.5615], ["C", 0.6667, 0.5, 0.5615], ["C", 0.8333, 0.8333, 0.5615], ["C", 0.6667, 1.0, 0.5615], ["C", 0.8333, 0.3333, 0.5615], ["C", 0.0, 0.6667, 0.5615], ["C", 0.0, 0.1667, 0.5615], ["Si", 0.1667, 0.5, 0.5177], ["Si", 0.3333, 0.8333, 0.5177], ["Si", 0.1667, 1.0, 0.5177], ["Si", 0.3333, 0.3333, 0.5177], ["Si", 0.5, 0.6667, 0.5177], ["Si", 0.5, 0.1667, 0.5177], ["Si", 0.6667, 0.5, 0.5177], ["Si", 0.8333, 0.8333, 0.5177], ["Si", 0.6667, 1.0, 0.5177], ["Si", 0.8333, 0.3333, 0.5177], ["Si", 0.0, 0.6667, 0.5177], ["Si", 0.0, 0.1667, 0.5177], ["C", 0.1667, 0.6667, 0.5031], ["C", 0.3333, 0.0, 0.5031], ["C", 0.1667, 0.1667, 0.5031], ["C", 0.3333, 0.5, 0.5031], ["C", 0.5, 0.8333, 0.5031], ["C", 0.5, 0.3333, 0.5031], ["C", 0.6667, 0.6667, 0.5031], ["C", 0.8333, 0.0, 0.5031], ["C", 0.6667, 0.1667, 0.5031], ["C", 0.8333, 0.5, 0.5031], ["C", 0.0, 0.8333, 0.5031], ["C", 0.0, 0.3333, 0.5031], ["Si", 0.1667, 0.6667, 0.4594], ["Si", 0.3333, 0.0, 0.4594], ["Si", 0.1667, 0.1667, 0.4594], ["Si", 0.3333, 0.5, 0.4594], ["Si", 0.5, 0.8333, 0.4594], ["Si", 0.5, 0.3333, 0.4594], ["Si", 0.6667, 0.6667, 0.4594], ["Si", 0.8333, 0.0, 0.4594], ["Si", 0.6667, 0.1667, 0.4594], ["Si", 0.8333, 0.5, 0.4594], ["Si", 0.0, 0.8333, 0.4594], ["Si", 0.0, 0.3333, 0.4594], ["C", 1.0, 0.5, 0.445], ["C", 0.1667, 0.8333, 0.445], ["C", 0.0, 0.0, 0.445], ["C", 0.1667, 0.3333, 0.445], ["C", 0.3333, 0.6667, 0.445], ["C", 0.3333, 0.1667, 0.445], ["C", 0.5, 0.5, 0.445], ["C", 0.6667, 0.8333, 0.445], ["C", 0.5, 1.0, 0.445], ["C", 0.6667, 0.3333, 0.445], ["C", 0.8333, 0.6667, 0.445], ["C", 0.8333, 0.1667, 0.445], ["Si", 1.0, 0.5, 0.4011], ["Si", 0.1667, 0.8333, 0.4011], ["Si", 0.0, 0.0, 0.4011], ["Si", 0.1667, 0.3333, 0.4011], ["Si", 0.3333, 0.6667, 0.4011], ["Si", 0.3333, 0.1667, 0.4011], ["Si", 0.5, 0.5, 0.4011], ["Si", 0.6667, 0.8333, 0.4011], ["Si", 0.5, 1.0, 0.4011], ["Si", 0.6667, 0.3333, 0.4011], ["Si", 0.8333, 0.6667, 0.4011], ["Si", 0.8333, 0.1667, 0.4011], ["C", 0.1667, 0.6667, 0.3865], ["C", 0.3333, 0.0, 0.3865], ["C", 0.1667, 0.1667, 0.3865], ["C", 0.3333, 0.5, 0.3865], ["C", 0.5, 0.8333, 0.3865], ["C", 0.5, 0.3333, 0.3865], ["C", 0.6667, 0.6667, 0.3865], ["C", 0.8333, 0.0, 0.3865], ["C", 0.6667, 0.1667, 0.3865], ["C", 0.8333, 0.5, 0.3865], ["C", 0.0, 0.8333, 0.3865], ["C", 0.0, 0.3333, 0.3865], ["H", 0.1667, 0.6667, 0.3618], ["H", 0.3333, 0.0, 0.3618], ["H", 0.1667, 0.1667, 0.3618], ["H", 0.3333, 0.5, 0.3618], ["H", 0.5, 0.8333, 0.3618], ["H", 0.5, 0.3333, 0.3618], ["H", 0.6667, 0.6667, 0.3618], ["H", 0.8333, 0.0, 0.3618], ["H", 0.6667, 0.1667, 0.3618], ["H", 0.8333, 0.5, 0.3618], ["H", 0.0, 0.8333, 0.3618], ["H", 0.0, 0.3333, 0.3618], ["Si", 0.9976, 0.5028, 0.0016], ["Si", 0.1613, 0.8372, 0.998], ["Si", 0.0017, 0.0065, 0.0003], ["Si", 0.1658, 0.3351, 0.0018], ["Si", 0.3237, 0.6619, 0.9984], ["Si", 0.3362, 0.1738, 0.9978], ["Si", 0.5014, 0.5058, 0.9989], ["Si", 0.6664, 0.8337, 0.0006], ["Si", 0.4952, 0.9951, 0.996], ["Si", 0.6667, 0.3351, 0.0001], ["Si", 0.8323, 0.6673, 0.001], ["Si", 0.8307, 0.1675, 0.0018], ["C", 0.164, 0.6714, 0.0143], ["C", 0.3325, 0.0031, 0.0119], ["C", 0.1692, 0.1694, 0.0146], ["C", 0.3335, 0.5019, 0.0145], ["C", 0.4956, 0.8309, 0.0128], ["C", 0.5006, 0.3374, 0.0135], ["C", 0.6666, 0.6678, 0.0151], ["C", 0.8331, 0.0014, 0.0149], ["C", 0.6607, 0.1646, 0.0138], ["C", 0.831, 0.5006, 0.0154], ["C", 0.9972, 0.8365, 0.0146], ["C", 0.9989, 0.3357, 0.0155], ["Si", 0.1667, 0.6682, 0.0579], ["Si", 0.3335, 0.0007, 0.0568], ["Si", 0.1676, 0.1669, 0.0582], ["Si", 0.3339, 0.5008, 0.0581], ["Si", 0.4987, 0.8329, 0.0573], ["Si", 0.4998, 0.3339, 0.0577], ["Si", 0.6665, 0.6666, 0.0584], ["Si", 0.8333, 0.9998, 0.0584], ["Si", 0.6645, 0.1656, 0.0578], ["Si", 0.8328, 0.5, 0.0587], ["Si", 0.9997, 0.8339, 0.0581], ["Si", 0.9999, 0.3339, 0.0588], ["C", 0.1667, 0.5, 0.0727], ["C", 0.3333, 0.8333, 0.0727], ["C", 0.1667, 1.0, 0.0727], ["C", 0.3333, 0.3333, 0.0727], ["C", 0.5, 0.6667, 0.0727], ["C", 0.5, 0.1667, 0.0727], ["C", 0.6667, 0.5, 0.0727], ["C", 0.8333, 0.8333, 0.0727], ["C", 0.6667, 1.0, 0.0727], ["C", 0.8333, 0.3333, 0.0727], ["C", 0.0, 0.6667, 0.0727], ["C", 0.0, 0.1667, 0.0727], ["Si", 0.1667, 0.5, 0.1165], ["Si", 0.3333, 0.8333, 0.1165], ["Si", 0.1667, 1.0, 0.1165], ["Si", 0.3333, 0.3333, 0.1165], ["Si", 0.5, 0.6667, 0.1165], ["Si", 0.5, 0.1667, 0.1165], ["Si", 0.6667, 0.5, 0.1165], ["Si", 0.8333, 0.8333, 0.1165], ["Si", 0.6667, 1.0, 0.1165], ["Si", 0.8333, 0.3333, 0.1165], ["Si", 0.0, 0.6667, 0.1165], ["Si", 0.0, 0.1667, 0.1165], ["C", 0.1667, 0.6667, 0.1311], ["C", 0.3333, 0.0, 0.1311], ["C", 0.1667, 0.1667, 0.1311], ["C", 0.3333, 0.5, 0.1311], ["C", 0.5, 0.8333, 0.1311], ["C", 0.5, 0.3333, 0.1311], ["C", 0.6667, 0.6667, 0.1311], ["C", 0.8333, 0.0, 0.1311], ["C", 0.6667, 0.1667, 0.1311], ["C", 0.8333, 0.5, 0.1311], ["C", 0.0, 0.8333, 0.1311], ["C", 0.0, 0.3333, 0.1311], ["Si", 0.1667, 0.6667, 0.1748], ["Si", 0.3333, 0.0, 0.1748], ["Si", 0.1667, 0.1667, 0.1748], ["Si", 0.3333, 0.5, 0.1748], ["Si", 0.5, 0.8333, 0.1748], ["Si", 0.5, 0.3333, 0.1748], ["Si", 0.6667, 0.6667, 0.1748], ["Si", 0.8333, 0.0, 0.1748], ["Si", 0.6667, 0.1667, 0.1748], ["Si", 0.8333, 0.5, 0.1748], ["Si", 0.0, 0.8333, 0.1748], ["Si", 0.0, 0.3333, 0.1748], ["C", 1.0, 0.5, 0.1893], ["C", 0.1667, 0.8333, 0.1893], ["C", 0.0, 0.0, 0.1893], ["C", 0.1667, 0.3333, 0.1893], ["C", 0.3333, 0.6667, 0.1893], ["C", 0.3333, 0.1667, 0.1893], ["C", 0.5, 0.5, 0.1893], ["C", 0.6667, 0.8333, 0.1893], ["C", 0.5, 1.0, 0.1893], ["C", 0.6667, 0.3333, 0.1893], ["C", 0.8333, 0.6667, 0.1893], ["C", 0.8333, 0.1667, 0.1893], ["Si", 1.0, 0.5, 0.2331], ["Si", 0.1667, 0.8333, 0.2331], ["Si", 0.0, 0.0, 0.2331], ["Si", 0.1667, 0.3333, 0.2331], ["Si", 0.3333, 0.6667, 0.2331], ["Si", 0.3333, 0.1667, 0.2331], ["Si", 0.5, 0.5, 0.2331], ["Si", 0.6667, 0.8333, 0.2331], ["Si", 0.5, 1.0, 0.2331], ["Si", 0.6667, 0.3333, 0.2331], ["Si", 0.8333, 0.6667, 0.2331], ["Si", 0.8333, 0.1667, 0.2331], ["C", 0.1667, 0.6667, 0.2477], ["C", 0.3333, 0.0, 0.2477], ["C", 0.1667, 0.1667, 0.2477], ["C", 0.3333, 0.5, 0.2477], ["C", 0.5, 0.8333, 0.2477], ["C", 0.5, 0.3333, 0.2477], ["C", 0.6667, 0.6667, 0.2477], ["C", 0.8333, 0.0, 0.2477], ["C", 0.6667, 0.1667, 0.2477], ["C", 0.8333, 0.5, 0.2477], ["C", 0.0, 0.8333, 0.2477], ["C", 0.0, 0.3333, 0.2477], ["H", 0.1667, 0.6667, 0.2724], ["H", 0.3333, 0.0, 0.2724], ["H", 0.1667, 0.1667, 0.2724], ["H", 0.3333, 0.5, 0.2724], ["H", 0.5, 0.8333, 0.2724], ["H", 0.5, 0.3333, 0.2724], ["H", 0.6667, 0.6667, 0.2724], ["H", 0.8333, 0.0, 0.2724], ["H", 0.6667, 0.1667, 0.2724], ["H", 0.8333, 0.5, 0.2724], ["H", 0.0, 0.8333, 0.2724], ["H", 0.0, 0.3333, 0.2724], ["O", 0.9871, 0.4979, 0.9638], ["O", 0.5388, 0.9082, 0.73], ["O", 0.5139, 0.5241, 0.9609], ["O", 0.5872, 0.3388, 0.8395], ["O", 0.475, 0.6943, 0.7927], ["O", 0.8148, 0.225, 0.8399], ["O", 0.2855, 0.6299, 0.9617], ["Zr", 0.9497, 0.9293, 0.8244], ["Ti", 0.6862, 0.7314, 0.8692], ["O", 0.6373, 0.3241, 0.6706], ["Zr", 0.816, 0.197, 0.9215], ["O", 0.344, 0.082, 0.8311], ["Ti", 0.5212, 0.0379, 0.7568], ["O", 0.2623, 0.7566, 0.8347], ["O", 0.1025, 0.0109, 0.7299], ["O", 0.0636, 0.3813, 0.7915], ["O", 0.6486, 0.1899, 0.7214], ["O", 0.0738, 0.9113, 0.7878], ["O", 0.1592, 0.7088, 0.7253], ["O", 0.8458, 0.6636, 0.672], ["O", 0.0934, 0.0143, 0.9033], ["Ti", 0.6112, 0.6653, 0.7759], ["O", 0.8004, 0.9308, 0.8548], ["Zr", 0.3451, 0.4891, 0.707], ["O", 0.3474, 0.2004, 0.9592], ["O", 0.279, 0.9168, 0.892], ["O", 0.8015, 0.8911, 0.7274], ["O", 0.1284, 0.1246, 0.846], ["Ti", 0.0887, 0.526, 0.76], ["O", 0.0922, 0.8647, 0.846], ["Ti", 0.4616, 0.8206, 0.8206], ["O", 0.9786, 0.6795, 0.9097], ["O", 0.385, 0.9123, 0.7868], ["O", 0.824, 0.1626, 0.9647], ["O", 0.5402, 0.569, 0.8907], ["O", 0.1889, 0.3427, 0.6737], ["O", 0.8244, 0.4, 0.7897], ["Ti", 0.5924, 0.6834, 0.9328], ["O", 0.679, 0.8318, 0.6728], ["Ti", 0.736, 0.351, 0.7488], ["Ti", 0.2462, 0.0526, 0.8698], ["O", 0.1624, 0.8147, 0.6735], ["O", 0.8084, 0.1471, 0.6724], ["O", 0.9646, 0.1214, 0.805], ["O", 0.0179, 0.2415, 0.9141], ["O", 0.6707, 0.8229, 0.9631], ["O", 0.2865, 0.4256, 0.9124], ["O", 0.7927, 0.6939, 0.8424], ["Zr", 0.7104, 0.6989, 0.7015], ["O", 0.5174, 0.5236, 0.6738], ["O", 0.4801, 0.9956, 0.6712], ["Ti", 0.455, 0.2497, 0.8092], ["O", 0.1063, 0.6753, 0.7845], ["O", 0.6987, 0.0176, 0.8984], ["O", 0.2554, 0.4308, 0.8477], ["Ti", 0.9508, 0.8763, 0.7506], ["O", 0.9463, 0.5487, 0.8482], ["Ti", 0.7007, 0.0377, 0.8526], ["Zr", 0.9845, 0.8496, 0.933], ["O", 0.9288, 0.4673, 0.7329], ["O", 0.4854, 0.9779, 0.9583], ["O", 0.8919, 0.7085, 0.7291], ["O", 0.3813, 0.0286, 0.7288], ["Zr", 0.1376, 0.4785, 0.9319], ["O", 0.2157, 0.608, 0.8927], ["O", 0.6758, 0.4518, 0.9112], ["Zr", 0.4876, 0.2379, 0.7039], ["O", 0.7733, 0.779, 0.9101], ["O", 0.1382, 0.8424, 0.9609], ["O", 0.358, 0.2158, 0.8982], ["O", 0.6747, 0.3469, 0.9618], ["O", 0.236, 0.5234, 0.74], ["Zr", 0.7754, 0.0693, 0.7148], ["O", 0.8367, 0.6624, 0.9624], ["O", 0.7596, 0.1479, 0.7629], ["O", 0.4806, 0.7488, 0.9148], ["Ti", 0.2004, 0.8461, 0.8043], ["O", 0.3427, 0.6693, 0.6754], ["Zr", 0.7698, 0.4975, 0.824], ["O", 0.0154, 0.0211, 0.962], ["Ti", 0.1259, 0.1539, 0.7028], ["O", 0.0126, 0.0241, 0.6716], ["O", 0.5056, 0.9554, 0.8602], ["Ti", 0.8704, 0.2309, 0.7985], ["O", 0.3234, 0.1618, 0.6714], ["Ti", 0.1634, 0.2822, 0.8197], ["Zr", 0.1083, 0.6982, 0.8705], ["O", 0.9909, 0.1833, 0.7211], ["O", 0.9132, 0.4127, 0.9118], ["Ti", 0.0018, 0.6424, 0.7009], ["O", 0.5101, 0.7164, 0.8518], ["O", 0.544, 0.6179, 0.7332], ["O", 0.9989, 0.5155, 0.6725], ["O", 0.3254, 0.3001, 0.7196], ["Ti", 0.8408, 0.5132, 0.9331], ["Zr", 0.1863, 0.2098, 0.9274], ["Ti", 0.3619, 0.5569, 0.8782], ["O", 0.6404, 0.4226, 0.729], ["Ti", 0.5247, 0.285, 0.9261], ["O", 0.3109, 0.2924, 0.7987], ["Zr", 0.3517, 0.849, 0.7026], ["Zr", 0.4722, 0.9351, 0.9099], ["O", 0.1593, 0.3311, 0.9642], ["O", 0.8013, 0.8186, 0.7854], ["O", 0.6412, 0.9737, 0.8119], ["O", 0.5442, 0.2148, 0.776], ["O", 0.5854, 0.1682, 0.9127], ["O", 0.6226, 0.518, 0.7926]]}, "structure_after_r2scan": {"lattice_angstrom": [[9.228, 5.328, 0.0], [-9.228, 5.328, 0.0], [0.0, 0.0, 43.209]], "sites_fractional": [["Si", 0.9997, 0.4995, 0.6344], ["Si", 0.1663, 0.8306, 0.6349], ["Si", 0.0026, 0.0037, 0.634], ["Si", 0.1708, 0.3343, 0.6354], ["Si", 0.3361, 0.6666, 0.6359], ["Si", 0.3308, 0.1648, 0.6337], ["Si", 0.5045, 0.5036, 0.6349], ["Si", 0.671, 0.8358, 0.6347], ["Si", 0.4981, 0.0007, 0.6338], ["Si", 0.6622, 0.3307, 0.6338], ["Si", 0.8369, 0.6654, 0.6332], ["Si", 0.8302, 0.1639, 0.6349], ["C", 0.1688, 0.6655, 0.6203], ["C", 0.3311, 0.9981, 0.6196], ["C", 0.1675, 0.1686, 0.6192], ["C", 0.3362, 0.5018, 0.6208], ["C", 0.5017, 0.8337, 0.6209], ["C", 0.4978, 0.3343, 0.6197], ["C", 0.6702, 0.6682, 0.62], ["C", 0.8346, 0.0006, 0.6196], ["C", 0.6656, 0.166, 0.6196], ["C", 0.8325, 0.4973, 0.6196], ["C", 0.002, 0.8344, 0.6202], ["C", 0.0009, 0.3323, 0.6216], ["Si", 0.1674, 0.6665, 0.5764], ["Si", 0.3324, 0.9993, 0.576], ["Si", 0.1668, 0.1673, 0.5759], ["Si", 0.3338, 0.5003, 0.5765], ["Si", 0.5002, 0.8332, 0.5765], ["Si", 0.4992, 0.3337, 0.5761], ["Si", 0.6672, 0.6668, 0.5761], ["Si", 0.8334, 1.0, 0.5761], ["Si", 0.6664, 0.1663, 0.5761], ["Si", 0.8329, 0.4991, 0.576], ["Si", 0.0007, 0.8338, 0.5762], ["Si", 0.0002, 0.3329, 0.5768], ["C", 0.1667, 0.5, 0.5615], ["C", 0.3333, 0.8333, 0.5615], ["C", 0.1667, 1.0, 0.5615], ["C", 0.3333, 0.3333, 0.5615], ["C", 0.5, 0.6667, 0.5615], ["C", 0.5, 0.1667, 0.5615], ["C", 0.6667, 0.5, 0.5615], ["C", 0.8333, 0.8333, 0.5615], ["C", 0.6667, 1.0, 0.5615], ["C", 0.8333, 0.3333, 0.5615], ["C", 0.0, 0.6667, 0.5615], ["C", 0.0, 0.1667, 0.5615], ["Si", 0.1667, 0.5, 0.5177], ["Si", 0.3333, 0.8333, 0.5177], ["Si", 0.1667, 1.0, 0.5177], ["Si", 0.3333, 0.3333, 0.5177], ["Si", 0.5, 0.6667, 0.5177], ["Si", 0.5, 0.1667, 0.5177], ["Si", 0.6667, 0.5, 0.5177], ["Si", 0.8333, 0.8333, 0.5177], ["Si", 0.6667, 1.0, 0.5177], ["Si", 0.8333, 0.3333, 0.5177], ["Si", 0.0, 0.6667, 0.5177], ["Si", 0.0, 0.1667, 0.5177], ["C", 0.1667, 0.6667, 0.5031], ["C", 0.3333, 0.0, 0.5031], ["C", 0.1667, 0.1667, 0.5031], ["C", 0.3333, 0.5, 0.5031], ["C", 0.5, 0.8333, 0.5031], ["C", 0.5, 0.3333, 0.5031], ["C", 0.6667, 0.6667, 0.5031], ["C", 0.8333, 0.0, 0.5031], ["C", 0.6667, 0.1667, 0.5031], ["C", 0.8333, 0.5, 0.5031], ["C", 0.0, 0.8333, 0.5031], ["C", 0.0, 0.3333, 0.5031], ["Si", 0.1667, 0.6667, 0.4594], ["Si", 0.3333, 0.0, 0.4594], ["Si", 0.1667, 0.1667, 0.4594], ["Si", 0.3333, 0.5, 0.4594], ["Si", 0.5, 0.8333, 0.4594], ["Si", 0.5, 0.3333, 0.4594], ["Si", 0.6667, 0.6667, 0.4594], ["Si", 0.8333, 0.0, 0.4594], ["Si", 0.6667, 0.1667, 0.4594], ["Si", 0.8333, 0.5, 0.4594], ["Si", 0.0, 0.8333, 0.4594], ["Si", 0.0, 0.3333, 0.4594], ["C", 1.0, 0.5, 0.445], ["C", 0.1667, 0.8333, 0.445], ["C", 0.0, 0.0, 0.445], ["C", 0.1667, 0.3333, 0.445], ["C", 0.3333, 0.6667, 0.445], ["C", 0.3333, 0.1667, 0.445], ["C", 0.5, 0.5, 0.445], ["C", 0.6667, 0.8333, 0.445], ["C", 0.5, 1.0, 0.445], ["C", 0.6667, 0.3333, 0.445], ["C", 0.8333, 0.6667, 0.445], ["C", 0.8333, 0.1667, 0.445], ["Si", 1.0, 0.5, 0.4011], ["Si", 0.1667, 0.8333, 0.4011], ["Si", 0.0, 0.0, 0.4011], ["Si", 0.1667, 0.3333, 0.4011], ["Si", 0.3333, 0.6667, 0.4011], ["Si", 0.3333, 0.1667, 0.4011], ["Si", 0.5, 0.5, 0.4011], ["Si", 0.6667, 0.8333, 0.4011], ["Si", 0.5, 1.0, 0.4011], ["Si", 0.6667, 0.3333, 0.4011], ["Si", 0.8333, 0.6667, 0.4011], ["Si", 0.8333, 0.1667, 0.4011], ["C", 0.1667, 0.6667, 0.3865], ["C", 0.3333, 0.0, 0.3865], ["C", 0.1667, 0.1667, 0.3865], ["C", 0.3333, 0.5, 0.3865], ["C", 0.5, 0.8333, 0.3865], ["C", 0.5, 0.3333, 0.3865], ["C", 0.6667, 0.6667, 0.3865], ["C", 0.8333, 0.0, 0.3865], ["C", 0.6667, 0.1667, 0.3865], ["C", 0.8333, 0.5, 0.3865], ["C", 0.0, 0.8333, 0.3865], ["C", 0.0, 0.3333, 0.3865], ["H", 0.1667, 0.6667, 0.3618], ["H", 0.3333, 0.0, 0.3618], ["H", 0.1667, 0.1667, 0.3618], ["H", 0.3333, 0.5, 0.3618], ["H", 0.5, 0.8333, 0.3618], ["H", 0.5, 0.3333, 0.3618], ["H", 0.6667, 0.6667, 0.3618], ["H", 0.8333, 0.0, 0.3618], ["H", 0.6667, 0.1667, 0.3618], ["H", 0.8333, 0.5, 0.3618], ["H", 0.0, 0.8333, 0.3618], ["H", 0.0, 0.3333, 0.3618], ["Si", 0.9985, 0.5008, 0.0018], ["Si", 0.1625, 0.8348, 0.9984], ["Si", 0.0019, 0.0042, 0.0002], ["Si", 0.1661, 0.3326, 0.0018], ["Si", 0.3247, 0.66, 0.9987], ["Si", 0.3369, 0.1715, 0.9981], ["Si", 0.5019, 0.5037, 0.9992], ["Si", 0.6667, 0.8319, 0.0003], ["Si", 0.4959, 0.9931, 0.9961], ["Si", 0.667, 0.333, 0.0002], ["Si", 0.8326, 0.6649, 0.001], ["Si", 0.8311, 0.1658, 0.0015], ["C", 0.165, 0.6695, 0.0144], ["C", 0.3333, 0.0012, 0.0119], ["C", 0.1694, 0.1673, 0.0145], ["C", 0.3337, 0.4997, 0.0145], ["C", 0.4964, 0.8292, 0.0127], ["C", 0.5012, 0.3357, 0.0135], ["C", 0.6674, 0.6665, 0.0149], ["C", 0.8333, 1.0, 0.0145], ["C", 0.6616, 0.163, 0.0135], ["C", 0.8316, 0.4988, 0.0152], ["C", 0.9977, 0.8345, 0.0144], ["C", 0.9992, 0.3335, 0.0153], ["Si", 0.1667, 0.6677, 0.058], ["Si", 0.3336, 0.0003, 0.057], ["Si", 0.1676, 0.1665, 0.0582], ["Si", 0.3339, 0.5003, 0.0581], ["Si", 0.4988, 0.8325, 0.0573], ["Si", 0.4999, 0.3336, 0.0578], ["Si", 0.6666, 0.6664, 0.0584], ["Si", 0.8333, 0.9995, 0.0583], ["Si", 0.6647, 0.1653, 0.0577], ["Si", 0.8328, 0.4997, 0.0587], ["Si", 0.9995, 0.8335, 0.0581], ["Si", 0.9998, 0.3334, 0.0587], ["C", 0.1667, 0.5, 0.0727], ["C", 0.3333, 0.8333, 0.0727], ["C", 0.1667, 1.0, 0.0727], ["C", 0.3333, 0.3333, 0.0727], ["C", 0.5, 0.6667, 0.0727], ["C", 0.5, 0.1667, 0.0727], ["C", 0.6667, 0.5, 0.0727], ["C", 0.8333, 0.8333, 0.0727], ["C", 0.6667, 1.0, 0.0727], ["C", 0.8333, 0.3333, 0.0727], ["C", 0.0, 0.6667, 0.0727], ["C", 0.0, 0.1667, 0.0727], ["Si", 0.1667, 0.5, 0.1165], ["Si", 0.3333, 0.8333, 0.1165], ["Si", 0.1667, 1.0, 0.1165], ["Si", 0.3333, 0.3333, 0.1165], ["Si", 0.5, 0.6667, 0.1165], ["Si", 0.5, 0.1667, 0.1165], ["Si", 0.6667, 0.5, 0.1165], ["Si", 0.8333, 0.8333, 0.1165], ["Si", 0.6667, 1.0, 0.1165], ["Si", 0.8333, 0.3333, 0.1165], ["Si", 0.0, 0.6667, 0.1165], ["Si", 0.0, 0.1667, 0.1165], ["C", 0.1667, 0.6667, 0.1311], ["C", 0.3333, 0.0, 0.1311], ["C", 0.1667, 0.1667, 0.1311], ["C", 0.3333, 0.5, 0.1311], ["C", 0.5, 0.8333, 0.1311], ["C", 0.5, 0.3333, 0.1311], ["C", 0.6667, 0.6667, 0.1311], ["C", 0.8333, 0.0, 0.1311], ["C", 0.6667, 0.1667, 0.1311], ["C", 0.8333, 0.5, 0.1311], ["C", 0.0, 0.8333, 0.1311], ["C", 0.0, 0.3333, 0.1311], ["Si", 0.1667, 0.6667, 0.1748], ["Si", 0.3333, 0.0, 0.1748], ["Si", 0.1667, 0.1667, 0.1748], ["Si", 0.3333, 0.5, 0.1748], ["Si", 0.5, 0.8333, 0.1748], ["Si", 0.5, 0.3333, 0.1748], ["Si", 0.6667, 0.6667, 0.1748], ["Si", 0.8333, 0.0, 0.1748], ["Si", 0.6667, 0.1667, 0.1748], ["Si", 0.8333, 0.5, 0.1748], ["Si", 0.0, 0.8333, 0.1748], ["Si", 0.0, 0.3333, 0.1748], ["C", 1.0, 0.5, 0.1893], ["C", 0.1667, 0.8333, 0.1893], ["C", 0.0, 0.0, 0.1893], ["C", 0.1667, 0.3333, 0.1893], ["C", 0.3333, 0.6667, 0.1893], ["C", 0.3333, 0.1667, 0.1893], ["C", 0.5, 0.5, 0.1893], ["C", 0.6667, 0.8333, 0.1893], ["C", 0.5, 1.0, 0.1893], ["C", 0.6667, 0.3333, 0.1893], ["C", 0.8333, 0.6667, 0.1893], ["C", 0.8333, 0.1667, 0.1893], ["Si", 1.0, 0.5, 0.2331], ["Si", 0.1667, 0.8333, 0.2331], ["Si", 0.0, 0.0, 0.2331], ["Si", 0.1667, 0.3333, 0.2331], ["Si", 0.3333, 0.6667, 0.2331], ["Si", 0.3333, 0.1667, 0.2331], ["Si", 0.5, 0.5, 0.2331], ["Si", 0.6667, 0.8333, 0.2331], ["Si", 0.5, 1.0, 0.2331], ["Si", 0.6667, 0.3333, 0.2331], ["Si", 0.8333, 0.6667, 0.2331], ["Si", 0.8333, 0.1667, 0.2331], ["C", 0.1667, 0.6667, 0.2477], ["C", 0.3333, 0.0, 0.2477], ["C", 0.1667, 0.1667, 0.2477], ["C", 0.3333, 0.5, 0.2477], ["C", 0.5, 0.8333, 0.2477], ["C", 0.5, 0.3333, 0.2477], ["C", 0.6667, 0.6667, 0.2477], ["C", 0.8333, 0.0, 0.2477], ["C", 0.6667, 0.1667, 0.2477], ["C", 0.8333, 0.5, 0.2477], ["C", 0.0, 0.8333, 0.2477], ["C", 0.0, 0.3333, 0.2477], ["H", 0.1667, 0.6667, 0.2724], ["H", 0.3333, 0.0, 0.2724], ["H", 0.1667, 0.1667, 0.2724], ["H", 0.3333, 0.5, 0.2724], ["H", 0.5, 0.8333, 0.2724], ["H", 0.5, 0.3333, 0.2724], ["H", 0.6667, 0.6667, 0.2724], ["H", 0.8333, 0.0, 0.2724], ["H", 0.6667, 0.1667, 0.2724], ["H", 0.8333, 0.5, 0.2724], ["H", 0.0, 0.8333, 0.2724], ["H", 0.0, 0.3333, 0.2724], ["O", 0.9906, 0.4963, 0.9638], ["O", 0.5402, 0.8975, 0.7297], ["O", 0.516, 0.5209, 0.9611], ["O", 0.5925, 0.3289, 0.8392], ["O", 0.4756, 0.678, 0.7928], ["O", 0.8139, 0.2104, 0.839], ["O", 0.2888, 0.6274, 0.9617], ["Zr", 0.9549, 0.9194, 0.8246], ["Ti", 0.6898, 0.7195, 0.8696], ["O", 0.6382, 0.3213, 0.6708], ["Zr", 0.8221, 0.1883, 0.9206], ["O", 0.3468, 0.0665, 0.8317], ["Ti", 0.5255, 0.0241, 0.7575], ["O", 0.2622, 0.742, 0.8348], ["O", 0.1068, 0.0031, 0.7294], ["O", 0.0693, 0.3713, 0.7906], ["O", 0.6548, 0.1804, 0.7213], ["O", 0.0783, 0.9023, 0.788], ["O", 0.161, 0.707, 0.7252], ["O", 0.8467, 0.6634, 0.6716], ["O", 0.098, 0.006, 0.9033], ["Ti", 0.6172, 0.6579, 0.7756], ["O", 0.8017, 0.9176, 0.8543], ["Zr", 0.3483, 0.4823, 0.7068], ["O", 0.3483, 0.1954, 0.9592], ["O", 0.2831, 0.9064, 0.8922], ["O", 0.8073, 0.8875, 0.7275], ["O", 0.1334, 0.1128, 0.8459], ["Ti", 0.0902, 0.5169, 0.7601], ["O", 0.094, 0.8517, 0.8461], ["Ti", 0.4611, 0.8036, 0.8212], ["O", 0.9803, 0.6722, 0.9098], ["O", 0.3856, 0.8978, 0.7868], ["O", 0.8257, 0.1618, 0.9641], ["O", 0.5432, 0.5599, 0.8914], ["O", 0.1921, 0.3397, 0.6736], ["O", 0.8306, 0.3882, 0.7894], ["Ti", 0.596, 0.6783, 0.9333], ["O", 0.6825, 0.8355, 0.673], ["Ti", 0.7404, 0.3406, 0.7485], ["Ti", 0.2485, 0.0426, 0.8708], ["O", 0.1624, 0.812, 0.6735], ["O", 0.8134, 0.1486, 0.6722], ["O", 0.9717, 0.1127, 0.8051], ["O", 0.0219, 0.2318, 0.9134], ["O", 0.6722, 0.8215, 0.9626], ["O", 0.29, 0.4171, 0.9129], ["O", 0.7973, 0.6828, 0.8427], ["Zr", 0.7136, 0.6999, 0.7009], ["O", 0.5201, 0.5261, 0.6736], ["O", 0.4796, 0.996, 0.6717], ["Ti", 0.4574, 0.2322, 0.8099], ["O", 0.1046, 0.664, 0.7847], ["O", 0.7009, 0.0069, 0.8981], ["O", 0.2571, 0.4189, 0.8483], ["Ti", 0.9556, 0.8703, 0.7507], ["O", 0.9502, 0.5356, 0.8479], ["Ti", 0.7007, 0.0233, 0.8523], ["Zr", 0.9881, 0.8433, 0.9339], ["O", 0.9318, 0.4623, 0.7328], ["O", 0.4866, 0.9743, 0.9582], ["O", 0.8912, 0.7018, 0.7289], ["O", 0.3871, 0.0219, 0.7296], ["Zr", 0.1414, 0.4737, 0.9331], ["O", 0.2165, 0.5963, 0.8928], ["O", 0.6799, 0.4424, 0.9105], ["Zr", 0.4898, 0.2251, 0.7036], ["O", 0.7765, 0.7706, 0.9101], ["O", 0.1411, 0.8374, 0.961], ["O", 0.3611, 0.2061, 0.8979], ["O", 0.6754, 0.3434, 0.9617], ["O", 0.2389, 0.5204, 0.7392], ["Zr", 0.7809, 0.0644, 0.7138], ["O", 0.8372, 0.6576, 0.9622], ["O", 0.7631, 0.1335, 0.7631], ["O", 0.4822, 0.7396, 0.9141], ["Ti", 0.203, 0.8347, 0.8049], ["O", 0.3436, 0.6681, 0.675], ["Zr", 0.7748, 0.4872, 0.8235], ["O", 0.017, 0.016, 0.9617], ["Ti", 0.1302, 0.1474, 0.7025], ["O", 0.0132, 0.0202, 0.6715], ["O", 0.5061, 0.9392, 0.8601], ["Ti", 0.8755, 0.221, 0.7982], ["O", 0.323, 0.1576, 0.6716], ["Ti", 0.1686, 0.2718, 0.8198], ["Zr", 0.1077, 0.6855, 0.871], ["O", 0.9964, 0.1789, 0.7209], ["O", 0.917, 0.4051, 0.9121], ["Ti", 0.0051, 0.6427, 0.7003], ["O", 0.5115, 0.7008, 0.8517], ["O", 0.5505, 0.6123, 0.7331], ["O", 0.9987, 0.5132, 0.6723], ["O", 0.3274, 0.2942, 0.7195], ["Ti", 0.844, 0.5056, 0.9335], ["Zr", 0.1891, 0.2021, 0.9279], ["Ti", 0.3637, 0.546, 0.879], ["O", 0.6358, 0.4046, 0.7302], ["Ti", 0.5303, 0.2774, 0.9258], ["O", 0.3171, 0.2808, 0.7995], ["Zr", 0.3527, 0.8422, 0.7025], ["Zr", 0.475, 0.927, 0.9106], ["O", 0.1597, 0.3265, 0.964], ["O", 0.806, 0.813, 0.7854], ["O", 0.64, 0.9559, 0.8117], ["O", 0.5501, 0.2, 0.7774], ["O", 0.5905, 0.1612, 0.9118], ["O", 0.637, 0.5144, 0.7917]]}, "definitions": "The barrier for holes is the channel's valence edge less the insulator's, and that for electrons is the insulator's conduction edge less the channel's. By our own rule, the glass's valence edge passes over one filled level for every 20 anions, which in oxides usually puts it 0.2 to 0.7 eV under the highest, and with nitrogen can put it further. Its conduction edge passes over up to as many empty levels that are spread over fewer than ten atoms.", "run_times": ["r²SCAN and HSE06 on the channel's crystal (8 atoms): 8 s on 16 vCPUs (Intel Xeon).", "melt, quench and vibrations of the glass with PET-MAD, 6 runs (105 atoms): 2,243 to 2,755 s each on 4 vCPUs (AMD EPYC).", "r²SCAN relaxation of the glass in the DFT code, 6 runs (105 atoms): 144 to 437 s each on 16 vCPUs (AMD EPYC, Intel Xeon).", "levels of the glass in the DFT code, once with HSE06 and twice with dielectric-dependent PBE0, 6 runs (105 atoms): 324 to 544 s each on 16 vCPUs (AMD EPYC, Intel Xeon).", "melt and quench of the insulator on the channel with PET-MAD, 10 runs (276 atoms): 504 to 1,427 s each on 16 vCPUs (AMD EPYC, Intel Xeon).", "r²SCAN relaxation of the stack in the DFT code, 10 runs (372 atoms): 204 to 576 s each on 16 vCPUs (Intel Xeon)."]}